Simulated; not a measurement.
{"formula": "AcSiBr", "space_group": "R-3m", "property": "relaxed structure and formation energy", "method": {"name": "r²SCAN+rVV10", "program": "dft", "known_error": "On layered crystals in our tests, it missed measured formation enthalpies by 0.08 eV per atom and volumes by 1.9% on average."}, "notes": ["The values with spin–orbit coupling rest on a further run, with no atom moved. All the others leave it out.", "The hull is built from a list of measured and predicted phases of these elements, in the same method. Most of those were relaxed by a learned potential and then loosely by DFT, which in a few left the potential's cell as it was.", "The states at the Fermi level are averaged over about 0.1 eV.", "The formation energy is relative to fcc Ac, diamond Si and solid Br₂.", "Our list of phases has no other structure of this formula, so none was compared.", "Actinium has no stable isotope, so this crystal is radioactive."], "values": {"formation_energy_eV_per_atom": -1.413, "energy_above_hull_meV_per_atom": 38, "cohesive_energy_eV_per_atom": 4.79, "band_gap_eV": 0.0, "states_at_fermi_level_per_eV_per_atom": 0.31, "unenhanced_sommerfeld_coefficient_mJ_per_K2_per_mol_of_atoms": 0.72, "density_g_per_cm3": 6.19, "volume_Å3_per_atom": 29.94, "magnetic_order": "none", "formation_energy_with_spin_orbit_eV_per_atom": -1.408, "band_gap_with_spin_orbit_eV": 0.0, "states_at_fermi_level_with_spin_orbit_per_eV_per_atom": 0.29, "dimensions_of_bonding": 2, "is_polar": false, "nearest_neighbours_Å": {"Si–Si": 2.48, "Ac–Br": 3.17}, "neighbours": {"Ac": "3 Br at 3.17 Å and 6 Si (3 at 3.23 and 3 at 3.33 Å)", "Si": "3 Si at 2.48 Å and 6 Ac (3 at 3.23 and 3 at 3.33 Å)", "Br": "3 Ac at 3.17 Å [BrAc₃ trigonal pyramid]"}, "lowest_mixture_of_other_formulas": [{"formula": "Ac3Si3Br2", "space_group": "C2/m", "share_of_atoms": 0.533, "formation_energy_eV_per_atom": -1.288, "structure_is_by_analogy": true}, {"formula": "AcBr3", "space_group": "P6_3/m", "share_of_atoms": 0.267, "formation_energy_eV_per_atom": -2.394, "structure_is_from": "the Materials Project"}, {"formula": "AcSi2", "space_group": "I4_1/amd", "share_of_atoms": 0.2, "formation_energy_eV_per_atom": -0.633, "structure_is_by_analogy": true}], "energy_above_that_mixture_meV_per_atom": 38}, "structure": {"cell": {"a": 4.29, "c": 33.822}, "sites": [["Ac", "6c", 0, 0, 0.0635], ["Si", "6c", 0, 0, 0.3356], ["Br", "6c", 0, 0, 0.2112]], "relaxed_in": "r²SCAN+rVV10", "before_relaxation": {"source": "a calculated one from the Alexandria database", "space_group": "R-3m", "cell": {"a": 4.313, "c": 36.436}, "sites": [["Ac", "6c", 0, 0, 0.0588], ["Si", "6c", 0, 0, 0.3351], ["Br", "6c", 0, 0, 0.2197]]}}, "notes_on_the_results": {"notes": ["DFT reaches this structure both by itself and after a learned potential has taken the relaxation's first steps. No distortion of lower symmetry was looked for, except any that an order of spins or orbitals brings, so the crystal may be unstable against one.", "Through its 3 Br, Ac shares corners with 6 Ac (Ac–Br–Ac 85°). That count leaves out Si.", "The strongest bonds, judged by their lengths, form layers, and the shortest contact between those is Br–Br at 3.90 Å.", "No lower state came from starting with parallel spins."]}, "run_times": {"relaxation_and_ground_state": ["The learned potential PET-MAD, first guess at the structure, which DFT may not use (6 atoms): 12 s on 4 vCPUs (Intel Xeon).", "r²SCAN+rVV10 single point, 5 runs (6 atoms): from 21 s (242 k-points, light settings) to 59 s (64 k-points, spin-polarised) on 4 vCPUs (Intel Xeon), summing to 3.8 min.", "r²SCAN+rVV10 relaxation, 2 runs (6 atoms): 60 s (338 k-points, 11 steps) and 66 s (675 k-points, 8 steps) on 16 vCPUs (Intel Xeon).", "r²SCAN+rVV10 relaxation, 2 runs (6 atoms, 100 k-points): 84 s (5 steps) and 2.0 min (6 steps) on 4 vCPUs (Intel Xeon).", "r²SCAN+rVV10 single point with band energies (6 atoms, 338 k-points, bands at 144 k-points): 17 s on 16 vCPUs (Intel Xeon).", "r²SCAN+rVV10 single point with density of states (6 atoms, 98 k-points, 784-point k-mesh for the density of states): 30 s on 4 vCPUs (Intel Xeon).", "r²SCAN+rVV10+SOC single point with density of states (6 atoms, 98 k-points, 784-point k-mesh for the density of states): 46 s on 16 vCPUs (Intel Xeon).", "Together these used 82 vCPU-minutes."]}}